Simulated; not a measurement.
{"formula": "Li2GeTeO6", "space_group": "R3", "property": "effective masses", "method": {"name": "r²SCAN without spin–orbit coupling or phonons, as the bare bands' conductivity masses, averaged over each edge's carriers at 300 K", "program": "The DFT code and BoltzTraP2 26.3.1", "known_error": "We have no test on bands as narrow as its holes', whose masses depend strongly on the functional, and whose real carriers often hop as small polarons, while in our tests the electrons' masses of 12 semiconductors were 8% off HSE06's."}, "notes": ["A carrier's mass is the harmonic mean over directions.", "The distance to the next band is the least at one k-point, among the states within 0.1 eV of the edge.", "Coordinates of k are in the reciprocal axes of the conventional cell.", "The remaining notes are on the crystal's structure and ground state.", "The gap in r²SCAN is typically 20 to 30% too narrow, by our tests."], "values": {"electron_mass_mₑ": 0.56, "electron_masses_by_direction_mₑ": {"in the ab plane": 0.5, "along c": 0.76}, "electron_density_of_states_mass_mₑ": 0.56, "effective_density_of_conduction_states_at_300_K_per_cm3": 1e+19, "conduction_bottom_at": "Γ", "distance_to_the_next_conduction_band_eV": 3.09, "hole_mass_mₑ": 6.1, "hole_masses_by_direction_mₑ": {"in the ab plane": 7.6, "along c": 4.4}, "hole_density_of_states_mass_mₑ": 18, "effective_density_of_valence_states_at_300_K_per_cm3": 1.9e+21, "valence_top_at": "near k = (0.3, −0.19, 0.2)", "distance_to_the_next_valence_band_eV": 0.01}, "structure": {"cell": {"a": 5.011, "c": 14.324}, "sites": [["Li", "3a", 0, 0, 0], ["Li", "3a", 0, 0, 0.2652], ["Ge", "3a", 0, 0, 0.4708], ["Te", "3a", 0, 0, 0.7905], ["O", "9b", 0.0147, 0.6395, 0.0552], ["O", "9b", 0.039, 0.3397, 0.5377]], "relaxed_in": "r²SCAN", "starting_structure": "a calculated one from the Materials Project"}, "ground_state": {"method": "r²SCAN", "program": "dft", "energy_above_hull_meV_per_atom": 0, "magnetic_order": "none"}, "run_times": {"this_property": ["r²SCAN single point with band energies, 2 runs (10 atoms, 98 k-points): 10 s (bands at 1 k-point) and 24 s (bands at 78 k-points) on 4 vCPUs (Intel Xeon).", "r²SCAN single point with band energies, 4 runs (10 atoms, 98 k-points): from 6 s (bands at 320 k-points) to 17 s (bands at 260 k-points) on 16 vCPUs, summing to 43 s.", "BoltzTraP2, band interpolation and Boltzmann transport (10 atoms, 6 bands, 586 irreducible k-points): 10 s on 4 vCPUs (Intel Xeon).", "Together these used 14 vCPU-minutes."]}}